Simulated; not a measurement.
{"formula": "RbCuAuCl6", "space_group": "P1", "property": "band gap", "method": {"name": "HSE06, without phonons or spin–orbit coupling, but for the values that name the coupling", "program": "dft", "known_error": "In our tests on 44 magnetic insulators of 3d metals, HSE06 missed the measured gap, mostly an edge of absorption, by 0.7 eV on average, and was usually too wide."}, "notes": ["The least direct gap is taken within one spin.", "HSE06's band edges were sought on its k-mesh, at points where the ground state's bands lie at or near their edges, and where its own levels pointed to a narrower gap. So a place that symmetry doesn't fix is usually taken from those bands, and is only rough.", "Excitations within a partly filled d shell can absorb light far below this gap.", "That is with the moments along c, and is only an estimate, since a magnet's band edges may be other states in the two methods.", "Coordinates of k are in the reciprocal axes of the conventional cell.", "The remaining notes are on the crystal's structure and ground state.", "r²SCAN binds monovalent Cu in halides too weakly against divalent Cu and the metal, by 0.3 to 0.5 eV for each Cu atom in our tests against measurement. So it makes the real CuCl, CuBr and CuI unstable, and halides with less Cu too stable.", "r²SCAN+rVV10 can choose the wrong magnetic order, or give one to a crystal that really has none."], "caution": "The crystal's structure or ground state is in some doubt; see the notes after the results.", "structure": {"cell": {"a": 5.551, "b": 5.883, "c": 8.042, "alpha": 92.23, "beta": 92.94, "gamma": 110.27}, "sites": [["Rb", "1a", 0, 0, 0], ["Cu", "1a", 0.7628, 0.4633, 0.2688], ["Au", "1a", 0.4206, 0.5351, 0.5847], ["Cl", "1a", 0.0293, 0.3188, 0.674], ["Cl", "1a", 0.1696, 0.6114, 0.2118], ["Cl", "1a", 0.422, 0.2124, 0.4051], ["Cl", "1a", 0.4462, 0.8553, 0.7627], ["Cl", "1a", 0.6117, 0.3296, 0.0124], ["Cl", "1a", 0.8125, 0.7527, 0.4813]], "relaxed_in": "r²SCAN+rVV10", "starting_structure": "a calculated one from the Alexandria database"}, "values": {"band_gap_eV": 2.63, "gap_type": "between opposite spins", "valence_top_at": "near k = (0.36, 0.27, 0.32)", "conduction_bottom_at": "near k = (0.14, 0.42, −0.51)", "least_direct_gap_eV": 2.66, "least_direct_gap_at": "zone-boundary point k = (0, 0.5, −0.5)", "band_gap_with_spin_orbit_eV": 2.62, "sizes_of_the_largest_moments_within_atomic_spheres_μB": {"Cu": 0.64}}, "ground_state": {"method": "r²SCAN+rVV10", "program": "dft", "energy_above_hull_meV_per_atom": 82, "band_gap_eV": 1.17, "band_gap_with_spin_orbit_eV": 1.16, "magnetic_order": "ferromagnetic", "kind_of_order_is_decided_in_this_method": false}, "notes_on_the_results": {"notes": ["The valence top is in the majority spin, and the conduction bottom in the other.", "At their nearest, the two edges' k-points lie 0.29 Å⁻¹ apart.", "The gap with spin–orbit coupling is HSE06's, less the 0.01 eV that the coupling takes from the gap in r²SCAN+rVV10 on this structure.", "The remaining notes are on the crystal's structure and ground state.", "The crystal's relaxation moved far from the starting structure.", "The magnetic order is undecided, since the lowest states are too close to rank with confidence."]}, "run_times": {"this_property": ["HSE06 single point with band energies (9 atoms, 40 k-points, bands at 9 k-points, spin-polarised): 72 s on 16 vCPUs (Intel Xeon)."]}}